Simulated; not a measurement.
{"formula": "CoCu7", "space_group": "Fm-3m", "property": "optical response and colour of a metal", "method": {"name": "r²SCAN", "program": "dft", "known_error": "In our tests on 21 metals, its reflectance near 633 nm missed the measured one by 4 percentage points in the median, but by 19 to 28 in copper, TiN and AuAl₂, and in an earlier test by 38 in VN."}, "notes": ["The spectrum is that of independent particles, without local fields or spin–orbit coupling. The free electrons' damping isn't calculated, but taken as 0.1 eV. The transitions between bands are smeared by 0.1 eV, and their lifetimes, which would smooth peaks and dips, are left out.", "A reflectance is a flat surface's at normal incidence, and the colour is that of its mirror reflection in daylight. They and ε are means over polarisations. The film is free-standing and has that mean ε, and the sunlight is AM1.5G. The sphere is far smaller than the wavelength, and a value for a range is a mean over photon energy.", "The lowest plasmon is taken as the first energy at which ε₁ rises through zero with an ε₂ under 2, or under 5 if that zero is sharp. The strongest peak of energy loss can lie far higher. Over 8 eV ε₁ often grazes zero, so the plasmon can be many eV wide, and another zero could have counted. Its energy hasn't been tested against measurement.", "The remaining notes are on the crystal's structure and ground state.", "r²SCAN puts the magnetic metals Cr, Fe and Co too low in energy beside many of their compounds, so one that has been made can seem unstable, most of all where that element is among its competing phases.", "r²SCAN can give a metal moments that are too large, or that the real one lacks, and can choose the wrong order."], "caution": "Some of these results are doubtful; see the notes after them.", "values": {"unscreened_plasma_energy_of_free_electrons_eV": 5.21, "least_unscreened_plasma_energy_over_polarisations_eV": 4.89, "lowest_plasmon_eV": 10.64, "interband_onset_eV": null, "reflectance_percent": {"450 nm": 62, "550 nm": 71, "633 nm": 75, "650 nm": 76}, "permittivity_at_633_nm": {"ε1": -16, "ε2": 13}, "interband_ε2": {"0.5 eV": 151, "0.75 eV": 70, "1 eV": 36, "1.25 eV": 30, "1.5 eV": 18, "2 eV": 12, "3 eV": 7.1, "5 eV": 7.1}, "plasmonic_quality_−ε1/ε2_at_633_nm": 1.2, "colour_CIELAB": {"L*": 88, "a*": 0, "b*": 9, "C*": 9}, "sunlight_absorbed_by_an_opaque_piece_percent": 24, "daylight_through_a_10_nm_film_percent": 33, "absorption_of_a_small_sphere_in_water_um2_per_um3": {"400 to 700 nm": 23, "700 to 1350 nm": 2.6}, "mean_interband_ε2_from_800_to_2500_nm": 52}, "structure": {"cell": {"a": 7.167}, "sites": [["Co", "4a", 0, 0, 0], ["Cu", "4b", 0.5, 0.5, 0.5], ["Cu", "24d", 0, 0.25, 0.25]], "relaxed_in": "r²SCAN", "starting_structure": "a calculated one from the Alexandria database"}, "ground_state": {"method": "r²SCAN", "program": "dft", "energy_above_hull_meV_per_atom": 66, "magnetic_order": "antiferromagnetic"}, "notes_on_the_results": {"notes": ["The free electrons' plasma energy is 5.21 eV (5.4 at 16° from b, 5.4 at 16° from a and 4.9 along c). The mean ε₁ first rises through zero at 4.51 eV, but with an ε₂ of 4.8 that is too damped to count as a plasmon. With such a loss a zero counts only if its width is under a fifth of its energy, and this one's width is 1.93 eV. The lowest zero that is sharp, or has little loss, is the plasmon at 10.64 eV.", "Up to 8 eV, the mean ε₂ of the transitions between bands has a local peak of 7.1 at 5.0 eV. It is already over 1 at 0.3 eV, the lowest energy that is looked at, so no onset is given. A clear window, in which it stays under 1 just above the plasmon, is looked for only where the plasmon lies under 5 eV.", "Between 0.5 and 5 eV, a small sphere of it in water absorbs with its most prominent peak at 4.19 eV, where its cross-section for each volume is 82 μm² per μm³ and ε is −1.8 + 4.7i. The sphere's plasmon needs ε₁ near −3.5 and a small ε₂.", "r²SCAN puts the filled d bands of Cu too high, so any transitions from them begin too low, in a true metal by some tenths of an eV. These are the figures of the magnetic order that is given, and can change much with that order. The plasma energy and colour can be far off if the moments are false. Its magnetic order, with its orbitals, has less symmetry than the structure, and so adds to any difference between polarisations. Domains, or warmth, would average that part out."]}, "run_times": {"this_property": ["r²SCAN single point with independent-particle optics (16 atoms, 512 k-points, 223 bands, k·p interpolation between the k-points, spin-polarised): 3.6 min on 16 vCPUs (Intel Xeon)."]}}